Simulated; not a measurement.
{"material": "amorphous Ti₀.₇Ga₀.₃O₁.₈₅ on Ge", "family": "amorphous insulators on silicon, germanium and other cubic channels", "design": {"channel": "Ge", "host": "Ti", "guest": "Ga", "share": 0.3, "nitrogen": 0}, "what": "band alignment of amorphous Ti₀.₇Ga₀.₃O₁.₈₅ and Ge(001), as the mean of 10 stacks", "method": "A stack is periodic, with two abrupt interfaces on Ge(001), and has no native oxide, interlayer or hydrogen. No fixed charge is added. The insulator has just enough extra anions to take the electrons of the faces' cut bonds. The insulator was melted and quenched between the faces by the learned potential PET-MAD, with every mass set to 25 u, under restraints that keep the channel whole, its back bonds free of anions, the anions apart and the film unpolarised. Then r²SCAN relaxed it for up to about eight steps at one k-point, with the channel's inner planes held, and lined up the two sides by the potentials at their atoms. The insulator's edges are medians over 6 cells of the glass alone, which PET-MAD quenched and r²SCAN relaxed. They are from PBE0 with 1/ε∞ of exact exchange, in one snapshot of PET-MAD's zero-point and 300 K vibrations. The channel's edges are HSE06's at r²SCAN's lattice, with the valence edge raised as spin–orbit coupling raises r²SCAN's. The code is our DFT code, but for the channel's lattice and spin–orbit shift and the glass's ε∞, which are VASP's. VASP is version 6.6.1, in our patched build r9 for the channel, and our patched build r10 for the permittivity. Stacks and cells of the glass are tested by their structures, with limits of our own, and those that fail are left out of the means. A stack fails if no chain of bonds leads through its insulator, if it holds a molecule of N₂, or if it partly crystallised. A cell of the glass fails for either of the last two reasons, and also counts as partly crystallised if neighbouring cations' bond-order vectors q₆ overlap by over 0.5 on average. One with a bond between two anions is also run in r²SCAN on 2×2×2 k-points, and fails unless it has a gap of at least 0.5 eV there. Any that fail several tests are counted under only one. The method's own check against measurements was made without these tests. In 1 of the 6 cells of the glass that count, the relaxation stopped with a force of over 0.1 eV/Å left. The largest is 0.46 eV/Å. In 6 of the 6 cells of the glass that count, the conduction edge passes over a different number of empty levels in the snapshot than at rest, so its shift with the vibrations is partly a change of level. PET-MAD gives forces in two ways, as the gradient of its energy and by a quicker direct prediction, which needn't agree with it. The glass alone was quenched with the gradient. The stacks, and the glasses in the method's own check against measurements, were quenched with the direct forces. On average, the middles of the stacks' films are 93% as dense as the glass. In 1 of the 10 stacks that count, the potential bends inside the channel as if that had lost electrons to the film. The optical permittivity is from r²SCAN in VASP.", "check_against_measurements": {"summary": "This method failed its check, against internal photoemission from one group on 12 channels and photoemission from seven groups on silicon. Between channels, a change in the insulator's conduction edge over the channel's valence edge was 0.68 eV off (root mean square), where 0.5 was allowed and predicting no change gives 0.70. A change of insulator was 0.69 eV off for electrons, against 0.64, and 0.87 for holes, against 0.92. Without silica, both were about twice as far off as predicting no change. Against internal photoemission, the conduction edges of insulators other than silica lay 0.5 eV too low on silicon, on average, and 0.5 eV too high on germanium. Barriers for holes were 0.7 eV too high on average, and Al₂O₃'s and HfO₂'s on silicon 0.9 to 2.3 eV too high. Nine of the alloy channels weren't compared, SiGe among them. The channel's gap, which the barrier for electrons subtracts, is unchecked, as are the density, the permittivity and the bonds.", "properties": {}}, "caveats": ["The potential feels no long-range field, and it sets where the ions near the interface end up, and so the interface's dipole. Melting eight pairs again in r²SCAN moved their mean barriers by up to 0.7 eV, and the standard errors leave that out.", "A stack has a gap if r²SCAN gives it over 0.3 eV at its one k-point. The others are averaged in, and the mean is unsound if they are the majority.", "By our own rule, a cell is partly crystallised if its cations' strongest Bragg peak is over half a perfect crystal's. Glassy ones have 0.15 to 0.4 of it, and some lie between.", "The hybrid's gaps of these glasses can miss those of real films by about 2 eV either way. Silica's is 9.9 eV against a measured 8.9 (Afanas'ev and Stesmans, 2000)."], "percent_of_stacks_with_a_gap": 100.0, "channel_gap_ev": 0.618, "values": {"electron_barrier_ev": 1.265, "hole_barrier_ev": 3.164, "insulator_gap_ev": 5.047, "density_g_cm3": 3.751, "optical_permittivity": 4.312}, "standard_errors_of_sampling": {"electron_barrier_ev": 0.118, "hole_barrier_ev": 0.11, "insulator_gap_ev": 0.069, "density_g_cm3": 0.046, "optical_permittivity": 0.024}, "standard_deviation_between_stacks_ev": 0.329, "with_the_glass_edges_from": {"r2scan": {"electron_barrier_ev": 0.473, "hole_barrier_ev": 2.307}, "hse06": {"electron_barrier_ev": 0.98, "hole_barrier_ev": 2.976}, "dielectric_dependent_pbe0_at_rest": {"electron_barrier_ev": 1.279, "hole_barrier_ev": 3.277}}, "tests_of_the_structures": {"stacks": {"calculated": 10, "passed": 10}, "cells_of_the_glass": {"calculated": 6, "passed": 6}}, "definitions": "The barrier for holes is the channel's valence edge less the insulator's, and that for electrons is the insulator's conduction edge less the channel's. By our own rule, the glass's valence edge passes over one filled level for every 20 anions, which in oxides usually puts it 0.2 to 0.7 eV under the highest, and with nitrogen can put it further. Its conduction edge passes over up to as many empty levels that are spread over fewer than ten atoms.", "run_times": ["r²SCAN and HSE06 on the channel's crystal in our DFT code (8 atoms): 44 s on 16 vCPUs (Intel Xeon).", "melt and quench of the insulator on the channel with PET-MAD, 10 runs (238 atoms): 566 to 1,295 s each on 16 vCPUs (AMD EPYC, Intel Xeon).", "r²SCAN relaxation of the stack in our DFT code, 10 runs (238 atoms): 259 to 863 s each on 16 vCPUs (AMD EPYC, Intel Xeon).", "melt, quench and vibrations of the glass with PET-MAD, on its energy's gradient, 6 runs (114 atoms): 4,845 to 5,196 s each on 4 vCPUs (AMD EPYC).", "r²SCAN relaxation of the glass in our DFT code, 6 runs (114 atoms): 196 to 610 s each on 16 vCPUs (AMD EPYC).", "levels of the glass in our DFT code, once with HSE06 and twice with dielectric-dependent PBE0, 6 runs (114 atoms): 370 to 831 s each on 16 vCPUs (AMD EPYC, Intel Xeon)."]}